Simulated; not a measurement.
{"formula": "TiGeTe4", "space_group": "Cmc2_1", "property": "effective masses", "method": {"name": "r²SCAN+rVV10 without spin–orbit coupling or phonons, as the bare bands' conductivity masses, averaged over each edge's carriers at 300 K", "program": "The DFT code and BoltzTraP2 26.3.1"}, "notes": ["The layers lie in the ac plane.", "A carrier's mass is the harmonic mean over directions.", "The distance to the next band is the least at one k-point, among the states within 0.1 eV of the edge.", "Spin–orbit coupling on its heavy atoms can change the masses markedly.", "Coordinates of k are in the reciprocal axes of the conventional cell."], "caution": "Some of these results are doubtful; see the notes after them.", "structure": {"cell": {"a": 3.906, "b": 16.006, "c": 10.859}, "sites": [["Ti", "4a", 0, 0.1544, 0], ["Ge", "4a", 0, 0.2696, 0.1838], ["Te", "4a", 0, 0.1206, 0.7272], ["Te", "4a", 0, 0.2254, 0.4241], ["Te", "4a", 0, 0.3952, 0.6853], ["Te", "4a", 0, 0.4754, 0.4659]], "relaxed_in": "r²SCAN+rVV10", "starting_structure": "a calculated one, made by putting other elements into a structure from the Materials Project or the Crystallography Open Database and relaxing it with the learned potential PET-OMat"}, "values": {"electron_mass_mₑ": 0.63, "electron_masses_by_direction_mₑ": {"along a": 0.37, "along b": 0.93, "along c": 1.0}, "electron_mass_within_layers_mₑ": 0.54, "electron_density_of_states_mass_mₑ": 1.1, "effective_density_of_conduction_states_at_300_K_per_cm3": 2.9e+19, "conduction_bottom_at": "zone-boundary point k = (0, 0, 0.5)", "distance_to_the_next_conduction_band_eV": 0.0, "hole_mass_mₑ": 0.6, "hole_masses_by_direction_mₑ": {"along c": 0.39, "along b": 0.83, "along a": 0.84}, "hole_mass_within_layers_mₑ": 0.53, "hole_density_of_states_mass_mₑ": 0.67, "effective_density_of_valence_states_at_300_K_per_cm3": 1.4e+19, "valence_top_at": "zone-boundary point k = (0, 1, 0)", "distance_to_the_next_valence_band_eV": 0.08}, "ground_state": {"method": "r²SCAN+rVV10", "program": "dft", "energy_above_hull_meV_per_atom": 8, "magnetic_order": "none"}, "notes_on_the_results": {"notes": ["Two bands meet at the conduction bottom.", "The gap of these bands, 0.32 eV, is well under HSE06's with spin–orbit coupling, 0.62, so their edges may be other states than the real ones, or have other shapes.", "The remaining notes are on the crystal's structure and ground state.", "In r²SCAN+rVV10, a gap as narrow as this crystal's is often half the real one, or less."], "on_the_method": {"known_error": "These bands' gap is far from HSE06's, which our tests don't cover, and a light band's mass can then be off by a factor of two or more."}}, "run_times": {"this_property": ["r²SCAN+rVV10 single point with band energies, 6 runs (12 atoms, 80 k-points): from 12 s (bands at 48 k-points) to 64 s (bands at 320 k-points) on 16 vCPUs (AMD EPYC), summing to 3.9 min.", "BoltzTraP2, band interpolation and Boltzmann transport (12 atoms, 7 bands, 701 irreducible k-points): 23 s on 4 vCPUs (AMD EPYC).", "Together these used 63 vCPU-minutes."]}}